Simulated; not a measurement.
{"formula": "Li3HoSb2", "space_group": "P-3m1", "property": "band gap", "method": {"name": "HSE06, without phonons or spin–orbit coupling", "program": "our DFT code", "known_error": "In our tests on six semiconductors with 4f electrons in the core, HSE06's gap was narrower than the measured one, mostly an edge of absorption, by 0.35 eV on average and by up to 0.6."}, "notes": ["Real 4f levels can lie within the gap, and absorb light below it.", "Spin–orbit coupling, which is left out, may narrow this gap.", "The remaining notes are on the crystal's structure and ground state.", "Ho is calculated as trivalent, with its 4f electrons held in the core, so their moment and levels are left out. Its PAW file is pslibrary's, regenerated with an added f projector that was set by agreement with VASP.", "The ground state's values with spin–orbit coupling are our DFT code's without it, plus the changes that VASP finds in r²SCAN, since our DFT code can't add it with our PAW files that hold 4f electrons in the core."], "caution": "The crystal's structure or ground state is in some doubt; see the notes after the results.", "structure": {"cell": {"a": 4.519, "c": 7.15}, "sites": [["Li", "1a", 0, 0, 0], ["Li", "2d", "1/3", "2/3", 0.1478], ["Ho", "1b", 0, 0, 0.5], ["Sb", "2d", "1/3", "2/3", 0.7469]], "relaxed_in": "r²SCAN", "starting_structure": "a calculated one from the Materials Project"}, "values": {"band_gap_eV": 0.14, "gap_type": "indirect", "valence_top_at": "Γ", "conduction_bottom_at": "L", "least_direct_gap_eV": 1.38, "least_direct_gap_at": "Γ", "band_gap_with_spin_orbit_eV": null}, "ground_state": {"method": "r²SCAN", "program": "our DFT code", "energy_above_hull_meV_per_atom": 0, "band_gap_eV": 0.0, "band_gap_with_spin_orbit_eV": 0.0, "magnetic_order_without_4f_moments": "none"}, "notes_on_the_results": {"notes": ["The gap with spin–orbit coupling isn't calculated, since our PAW files with 4f electrons in the core are only scalar-relativistic. The change that VASP finds in the ground state's gap can't stand in for it, since that gap is closed or may be inverted.", "The remaining notes are on the crystal's structure and ground state.", "The ground state's bands, in r²SCAN, touch or overlap only slightly, and that functional can close a real gap."]}, "run_times": {"this_property": ["Our DFT code, HSE06 single point with band energies (6 atoms, 144 k-points, bands at 3 k-points): 42 s on 16 vCPUs (AMD EPYC)."]}}